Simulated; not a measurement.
{"formula": "IrSbP", "space_group": "P2_1/c", "property": "point defect", "of": {"defect": "C on P's site"}, "method": {"name": "HSE06 supercell at one k-point, with the atoms held where r²SCAN left them after a search in PBEsol, and corrected for its size", "program": "VASP 6.6.1, with our DFT code for the band gap and the permittivities, and pydefect 0.10.1 for the correction"}, "notes": ["Charges from +1 to −1 were calculated, in a supercell of 72 atoms whose images lie 11.7 Å apart. There, at one mean-value k-point, away from Γ, VASP relaxed nine defect structures with PBEsol, and then, with r²SCAN, the best at each charge that the defect held. A relaxation stops, often at its first step in the second functional, once it is predicted to gain under 4 meV more in the first or 8 meV in the second, and that gain is counted. One that runs out of steps may have up to 50 meV left. The size correction (after Kumagai and Oba) uses a static permittivity of 24 to 25 by axis.", "This method can miss carriers that trap themselves on low-spin Co in its oxides, so it may miss one on Ir here, and a shallow level may in truth be deep.", "Only the nearest neighbours are listed, so longer bonds may be left out.", "A shallow level's depth isn't the hybrid's own, since the model takes its mass and permittivity from the study in r²SCAN."], "caution": "Some of these results are doubtful; see the notes after them.", "values": {"host_band_gap_eV": 1.46, "stable_charges": [0, -1], "transition_levels": [{"charges": "0/-1", "above_valence_band_eV": 0.01, "below_conduction_band_eV": 1.45, "kind": "shallow acceptor"}]}, "structure": {"cell": {"a": 6.246, "b": 6.19, "c": 6.265, "beta": 112.44}, "sites": [["Ir", "4e", 0.2058, 0.0168, 0.2018], ["Sb", "4e", 0.3434, 0.623, 0.1372], ["P", "4e", 0.1487, 0.136, 0.8254]], "relaxed_in": "r²SCAN", "starting_structure": "a calculated one from the Alexandria database"}, "ground_state": {"method": "r²SCAN", "program": "our DFT code", "energy_above_hull_meV_per_atom": 0, "magnetic_order": "none"}, "notes_on_the_results": {"notes": ["VASP then ran HSE06 on two of the defect's structures and on the perfect cell, with the atoms held. Those are the states that were stable in r²SCAN or might become so, and the hybrid hasn't tested any other charge. The valence-band top is the perfect cell's highest level, moved by r²SCAN's step from its k-point to the true top, and the gap of 1.5 eV is HSE06's by our DFT code. These values leave out spin–orbit coupling, which narrows the ground state's gap by 0.05 eV.", "As the Fermi level rises through the gap, the defect's charge goes from 0 to −1. (0/−1) is shallow: no deeper state of its hole was found, and a hydrogen-like model with a calculated band mass of 0.56 free-electron masses binds it by roughly 0.012 eV. No positive state was found to be stable in the gap.", "Counting from the valence-band top, the study from r²SCAN's energies, in the same gap, has (0/−1) shallow, about 0.012 eV from the valence-band top by a hydrogen-like model.", "At a charge of −1, it has 3 Ir at 2.21 to 2.26 Å and 1 Sb at 2.33 Å, where P had 3 Ir at 2.36 Å and 1 Sb at 2.56 Å.", "In HSE06 some of the charge is in a band at a charge of 0, so that state is left out.", "These further numbers aren't settled. A state at a charge of 0 isn't counted, since some of the charge is in a band. If it is counted, then by HSE06's own states, at 0 and −1, (0/−1) lies 0.16 eV above the valence-band top. The energy of so spread a hole depends on the cell. At its one k-point, the perfect crystal's highest filled level lies 0.03 eV below the valence-band top, and the hole gains up to 0.10 eV by exchange with itself.", "The remaining notes are on the crystal's structure and ground state.", "Without spin–orbit coupling, a narrow gap in r²SCAN of a compound of Sb, Te, Hg or Tl can be too wide as well as too narrow."], "on_the_method": {"known_error": "Only two deep acceptors' levels were checked, which were 0.06 and 0.13 eV deeper than measured."}}, "run_times": {"this_property": ["Our DFT code, r²SCAN single point (12 atoms, 48 k-points): 11 s on 4 vCPUs (Intel Xeon).", "Our DFT code, HSE06 single point with band energies (12 atoms, 72 k-points, bands at 7 k-points): 3.3 min on 16 vCPUs (AMD EPYC).", "Our DFT code, r²SCAN single point with band energies (12 atoms, 96 k-points, bands at 4 k-points): 18 s on 4 vCPUs (AMD EPYC).", "Our DFT code, r²SCAN DFPT Γ-point phonons, permittivity and Born charges with their ground state (12 atoms, 5×5×5 k-mesh, further k-points of its own for the field's response): 1.9 min on 16 vCPUs (AMD EPYC).", "pydefect, finite-size charge corrections, 9 runs: 2 to 3 s each on 4 vCPUs (AMD EPYC), summing to 21 s.", "Its runs, timed or not, include those on the perfect crystal, and the semilocal search for the defect's structures."]}}